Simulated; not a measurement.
{"series": "Responses to fields and strains: AlN with 2 Be on cation sites and 2 X on cation sites, in a cell of 48 formula units, stress-free", "what_changes": "the element X", "about": "These values are gathered from the members' own records, and the series may have further members that aren't given here. A pair of members is compared in the methods that have both. The methods disagree on it if two put it in opposite orders, each by more than any stated margin, and it's otherwise too close to tell if one is within that margin. Signs are counted likewise. A percentage is null where the mean size is within the margin. Agreement between methods doesn't show that they're right.", "quantities": [{"quantity": "the wurtzite phase's static permittivity along c", "methods_and_checks": ["DFT, for one domain at 0 K, from structures that the learned potential PET-MAD proposed. Each functional has its own relaxations. Against measurements, the static permittivity of stress-free cells in r²SCAN+rVV10 had errors of −35 to +15% (9 values) in AlN and its alloys."], "members": [{"member": "Ti", "r²SCAN+rVV10": 9.98, "r²SCAN": 10.01, "PBEsol": 10.68, "LDA": 10.4, "HSE06": 9.96}, {"member": "Zr", "r²SCAN+rVV10": 10.07, "r²SCAN": 10.09, "PBEsol": 10.75, "LDA": 10.48, "HSE06": 10.06}, {"member": "Hf", "r²SCAN+rVV10": 9.84, "r²SCAN": 9.86, "PBEsol": 10.51, "LDA": 10.24, "HSE06": 9.85}, {"member": "Si", "r²SCAN+rVV10": 9.35, "r²SCAN": 9.38, "PBEsol": 9.99, "LDA": 9.72, "HSE06": 9.35}, {"member": "Ge", "r²SCAN+rVV10": 9.36, "r²SCAN": 9.39, "PBEsol": 10.0, "LDA": 9.73, "HSE06": 9.34}, {"member": "Sn", "r²SCAN+rVV10": 9.52, "r²SCAN": 9.55, "PBEsol": 10.18, "LDA": 9.9, "HSE06": 9.48}], "agreement": {"margin": 0.05, "all methods": {"on_each_member's_sign": {"agree": 6, "disagree": 0}, "on_each_pair's_order": {"agree": 14, "disagree": 0, "too_close_to_tell": 1}}, "r²SCAN against r²SCAN+rVV10": {"on_each_member's_sign": {"agree": 6, "disagree": 0}, "on_each_pair's_order": {"agree": 14, "disagree": 0, "too_close_to_tell": 1}, "mean_difference": 0.0267, "mean_absolute_difference_as_percent_of_the_mean_size": 0.3, "mean_absolute_difference_in_changes_between_members_as_percent_of_their_mean_size": 1.4}, "PBEsol against r²SCAN+rVV10": {"on_each_member's_sign": {"agree": 6, "disagree": 0}, "on_each_pair's_order": {"agree": 14, "disagree": 0, "too_close_to_tell": 1}, "mean_difference": 0.665, "mean_absolute_difference_as_percent_of_the_mean_size": 6.9, "mean_absolute_difference_in_changes_between_members_as_percent_of_their_mean_size": 7.4}, "LDA against r²SCAN+rVV10": {"on_each_member's_sign": {"agree": 6, "disagree": 0}, "on_each_pair's_order": {"agree": 14, "disagree": 0, "too_close_to_tell": 1}, "mean_difference": 0.392, "mean_absolute_difference_as_percent_of_the_mean_size": 4.0, "mean_absolute_difference_in_changes_between_members_as_percent_of_their_mean_size": 6.7}, "HSE06 against r²SCAN+rVV10": {"on_each_member's_sign": {"agree": 6, "disagree": 0}, "on_each_pair's_order": {"agree": 14, "disagree": 0, "too_close_to_tell": 1}, "mean_difference": -0.0133, "mean_absolute_difference_as_percent_of_the_mean_size": 0.2, "mean_absolute_difference_in_changes_between_members_as_percent_of_their_mean_size": 5.5}}}, {"quantity": "the wurtzite phase's e33, in C/m²", "methods_and_checks": ["DFT, for one domain at 0 K, from structures that the learned potential PET-MAD proposed. Each functional has its own relaxations. Against measurements, the constants e of stress-free cells in r²SCAN+rVV10 had errors of −13 to +24% (14 values) in AlN and its alloys."], "members": [{"member": "Ti", "r²SCAN+rVV10": 1.56, "r²SCAN": 1.5, "PBEsol": 1.65, "LDA": 1.72, "HSE06": 1.57}, {"member": "Zr", "r²SCAN+rVV10": 1.66, "r²SCAN": 1.61, "PBEsol": 1.75, "LDA": 1.82, "HSE06": 1.69}, {"member": "Hf", "r²SCAN+rVV10": 1.64, "r²SCAN": 1.58, "PBEsol": 1.72, "LDA": 1.79, "HSE06": 1.67}, {"member": "Si", "r²SCAN+rVV10": 1.46, "r²SCAN": 1.42, "PBEsol": 1.55, "LDA": 1.61, "HSE06": 1.49}, {"member": "Ge", "r²SCAN+rVV10": 1.44, "r²SCAN": 1.4, "PBEsol": 1.53, "LDA": 1.59, "HSE06": 1.47}, {"member": "Sn", "r²SCAN+rVV10": 1.5, "r²SCAN": 1.45, "PBEsol": 1.57, "LDA": 1.63, "HSE06": 1.52}], "agreement": {"margin": 0.015, "all methods": {"on_each_member's_sign": {"agree": 6, "disagree": 0}, "on_each_pair's_order": {"agree": 15, "disagree": 0}}, "r²SCAN against r²SCAN+rVV10": {"on_each_member's_sign": {"agree": 6, "disagree": 0}, "on_each_pair's_order": {"agree": 15, "disagree": 0}, "mean_difference": -0.05, "mean_absolute_difference_as_percent_of_the_mean_size": 3.2, "mean_absolute_difference_in_changes_between_members_as_percent_of_their_mean_size": 9.4}, "PBEsol against r²SCAN+rVV10": {"on_each_member's_sign": {"agree": 6, "disagree": 0}, "on_each_pair's_order": {"agree": 15, "disagree": 0}, "mean_difference": 0.085, "mean_absolute_difference_as_percent_of_the_mean_size": 5.5, "mean_absolute_difference_in_changes_between_members_as_percent_of_their_mean_size": 7.6}, "LDA against r²SCAN+rVV10": {"on_each_member's_sign": {"agree": 6, "disagree": 0}, "on_each_pair's_order": {"agree": 15, "disagree": 0}, "mean_difference": 0.15, "mean_absolute_difference_as_percent_of_the_mean_size": 9.7, "mean_absolute_difference_in_changes_between_members_as_percent_of_their_mean_size": 10.6}, "HSE06 against r²SCAN+rVV10": {"on_each_member's_sign": {"agree": 6, "disagree": 0}, "on_each_pair's_order": {"agree": 15, "disagree": 0}, "mean_difference": 0.025, "mean_absolute_difference_as_percent_of_the_mean_size": 1.6, "mean_absolute_difference_in_changes_between_members_as_percent_of_their_mean_size": 7.6}}}, {"quantity": "the wurtzite phase's d33 with its plane clamped, in pm/V", "methods_and_checks": ["DFT, for one domain at 0 K, from structures that the learned potential PET-MAD proposed. Each functional has its own relaxations. Against measurements, the constants d of stress-free cells in r²SCAN+rVV10 had errors of −22 to +28% (9 values) in AlN and its alloys."], "members": [{"member": "Ti", "r²SCAN+rVV10": 4.3, "r²SCAN": 4.16, "PBEsol": 4.96, "LDA": 4.95, "HSE06": 4.38}, {"member": "Zr", "r²SCAN+rVV10": 4.71, "r²SCAN": 4.56, "PBEsol": 5.4, "LDA": 5.4, "HSE06": 4.85}, {"member": "Hf", "r²SCAN+rVV10": 4.62, "r²SCAN": 4.48, "PBEsol": 5.28, "LDA": 5.26, "HSE06": 4.77}, {"member": "Si", "r²SCAN+rVV10": 3.79, "r²SCAN": 3.67, "PBEsol": 4.35, "LDA": 4.32, "HSE06": 3.89}, {"member": "Ge", "r²SCAN+rVV10": 3.75, "r²SCAN": 3.63, "PBEsol": 4.3, "LDA": 4.28, "HSE06": 3.85}, {"member": "Sn", "r²SCAN+rVV10": 3.98, "r²SCAN": 3.86, "PBEsol": 4.53, "LDA": 4.5, "HSE06": 4.07}], "agreement": {"margin": 0.05, "all methods": {"on_each_member's_sign": {"agree": 6, "disagree": 0}, "on_each_pair's_order": {"agree": 14, "disagree": 0, "too_close_to_tell": 1}}, "r²SCAN against r²SCAN+rVV10": {"on_each_member's_sign": {"agree": 6, "disagree": 0}, "on_each_pair's_order": {"agree": 14, "disagree": 0, "too_close_to_tell": 1}, "mean_difference": -0.132, "mean_absolute_difference_as_percent_of_the_mean_size": 3.1, "mean_absolute_difference_in_changes_between_members_as_percent_of_their_mean_size": 3.0}, "PBEsol against r²SCAN+rVV10": {"on_each_member's_sign": {"agree": 6, "disagree": 0}, "on_each_pair's_order": {"agree": 14, "disagree": 0, "too_close_to_tell": 1}, "mean_difference": 0.612, "mean_absolute_difference_as_percent_of_the_mean_size": 14.6, "mean_absolute_difference_in_changes_between_members_as_percent_of_their_mean_size": 14.8}, "LDA against r²SCAN+rVV10": {"on_each_member's_sign": {"agree": 6, "disagree": 0}, "on_each_pair's_order": {"agree": 14, "disagree": 0, "too_close_to_tell": 1}, "mean_difference": 0.593, "mean_absolute_difference_as_percent_of_the_mean_size": 14.2, "mean_absolute_difference_in_changes_between_members_as_percent_of_their_mean_size": 17.3}, "HSE06 against r²SCAN+rVV10": {"on_each_member's_sign": {"agree": 6, "disagree": 0}, "on_each_pair's_order": {"agree": 14, "disagree": 0, "too_close_to_tell": 1}, "mean_difference": 0.11, "mean_absolute_difference_as_percent_of_the_mean_size": 2.6, "mean_absolute_difference_in_changes_between_members_as_percent_of_their_mean_size": 6.6}}}, {"quantity": "the wurtzite phase's thickness coupling kt², in %", "methods_and_checks": ["DFT, for one domain at 0 K, from structures that the learned potential PET-MAD proposed. Each functional has its own relaxations. Against measurements, the coupling of stress-free cells in r²SCAN+rVV10 had errors of −4 to +94% (7 values) in AlN and its alloys."], "members": [{"member": "Ti", "r²SCAN+rVV10": 7.0, "r²SCAN": 6.6, "PBEsol": 8.0, "LDA": 8.5, "HSE06": 7.2}, {"member": "Zr", "r²SCAN+rVV10": 8.1, "r²SCAN": 7.6, "PBEsol": 9.0, "LDA": 9.6, "HSE06": 8.4}, {"member": "Hf", "r²SCAN+rVV10": 8.0, "r²SCAN": 7.5, "PBEsol": 8.9, "LDA": 9.4, "HSE06": 8.4}, {"member": "Si", "r²SCAN+rVV10": 6.3, "r²SCAN": 5.9, "PBEsol": 7.1, "LDA": 7.5, "HSE06": 6.5}, {"member": "Ge", "r²SCAN+rVV10": 6.1, "r²SCAN": 5.7, "PBEsol": 6.9, "LDA": 7.3, "HSE06": 6.4}, {"member": "Sn", "r²SCAN+rVV10": 6.6, "r²SCAN": 6.2, "PBEsol": 7.3, "LDA": 7.7, "HSE06": 6.8}], "agreement": {"margin": 0.15, "all methods": {"on_each_member's_sign": {"agree": 6, "disagree": 0}, "on_each_pair's_order": {"agree": 13, "disagree": 0, "too_close_to_tell": 2}}, "r²SCAN against r²SCAN+rVV10": {"on_each_member's_sign": {"agree": 6, "disagree": 0}, "on_each_pair's_order": {"agree": 14, "disagree": 0, "too_close_to_tell": 1}, "mean_difference": -0.433, "mean_absolute_difference_as_percent_of_the_mean_size": 6.2, "mean_absolute_difference_in_changes_between_members_as_percent_of_their_mean_size": 5.2}, "PBEsol against r²SCAN+rVV10": {"on_each_member's_sign": {"agree": 6, "disagree": 0}, "on_each_pair's_order": {"agree": 14, "disagree": 0, "too_close_to_tell": 1}, "mean_difference": 0.85, "mean_absolute_difference_as_percent_of_the_mean_size": 12.1, "mean_absolute_difference_in_changes_between_members_as_percent_of_their_mean_size": 12.3}, "LDA against r²SCAN+rVV10": {"on_each_member's_sign": {"agree": 6, "disagree": 0}, "on_each_pair's_order": {"agree": 14, "disagree": 0, "too_close_to_tell": 1}, "mean_difference": 1.32, "mean_absolute_difference_as_percent_of_the_mean_size": 18.8, "mean_absolute_difference_in_changes_between_members_as_percent_of_their_mean_size": 20.0}, "HSE06 against r²SCAN+rVV10": {"on_each_member's_sign": {"agree": 6, "disagree": 0}, "on_each_pair's_order": {"agree": 13, "disagree": 0, "too_close_to_tell": 2}, "mean_difference": 0.267, "mean_absolute_difference_as_percent_of_the_mean_size": 3.8, "mean_absolute_difference_in_changes_between_members_as_percent_of_their_mean_size": 9.0}}}, {"quantity": "the wurtzite phase's C33, in GPa", "methods_and_checks": ["DFT, for one domain at 0 K, from structures that the learned potential PET-MAD proposed. Each functional has its own relaxations. Against measurements, the stiffness of stress-free cells in r²SCAN+rVV10 had errors of −16 to +14% (19 values) in AlN and its alloys."], "members": [{"member": "Ti", "r²SCAN+rVV10": 362.0, "r²SCAN": 362.0, "PBEsol": 333.0, "LDA": 347.0, "HSE06": 359.0}, {"member": "Zr", "r²SCAN+rVV10": 353.0, "r²SCAN": 352.0, "PBEsol": 324.0, "LDA": 338.0, "HSE06": 349.0}, {"member": "Hf", "r²SCAN+rVV10": 354.0, "r²SCAN": 354.0, "PBEsol": 325.0, "LDA": 340.0, "HSE06": 350.0}, {"member": "Si", "r²SCAN+rVV10": 387.0, "r²SCAN": 386.0, "PBEsol": 356.0, "LDA": 373.0, "HSE06": 383.0}, {"member": "Ge", "r²SCAN+rVV10": 385.0, "r²SCAN": 384.0, "PBEsol": 355.0, "LDA": 372.0, "HSE06": 382.0}, {"member": "Sn", "r²SCAN+rVV10": 376.0, "r²SCAN": 375.0, "PBEsol": 347.0, "LDA": 363.0, "HSE06": 373.0}], "agreement": {"margin": 1.5, "all methods": {"on_each_member's_sign": {"agree": 6, "disagree": 0}, "on_each_pair's_order": {"agree": 13, "disagree": 0, "too_close_to_tell": 2}}, "r²SCAN against r²SCAN+rVV10": {"on_each_member's_sign": {"agree": 6, "disagree": 0}, "on_each_pair's_order": {"agree": 14, "disagree": 0, "too_close_to_tell": 1}, "mean_difference": -0.667, "mean_absolute_difference_as_percent_of_the_mean_size": 0.2, "mean_absolute_difference_in_changes_between_members_as_percent_of_their_mean_size": 2.9}, "PBEsol against r²SCAN+rVV10": {"on_each_member's_sign": {"agree": 6, "disagree": 0}, "on_each_pair's_order": {"agree": 13, "disagree": 0, "too_close_to_tell": 2}, "mean_difference": -29.5, "mean_absolute_difference_as_percent_of_the_mean_size": 8.0, "mean_absolute_difference_in_changes_between_members_as_percent_of_their_mean_size": 4.7}, "LDA against r²SCAN+rVV10": {"on_each_member's_sign": {"agree": 6, "disagree": 0}, "on_each_pair's_order": {"agree": 13, "disagree": 0, "too_close_to_tell": 2}, "mean_difference": -14.0, "mean_absolute_difference_as_percent_of_the_mean_size": 3.8, "mean_absolute_difference_in_changes_between_members_as_percent_of_their_mean_size": 5.8}, "HSE06 against r²SCAN+rVV10": {"on_each_member's_sign": {"agree": 6, "disagree": 0}, "on_each_pair's_order": {"agree": 13, "disagree": 0, "too_close_to_tell": 2}, "mean_difference": -3.5, "mean_absolute_difference_as_percent_of_the_mean_size": 0.9, "mean_absolute_difference_in_changes_between_members_as_percent_of_their_mean_size": 3.2}}}]}